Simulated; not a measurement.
{"formula": "Rb3PuCl6", "space_group": "P2_1/c", "property": "refractive index and optical absorption", "method": {"name": "r²SCAN+rVV10 by independent particles, moved to HSE06's gap, without excitons, local fields, phonons or spin–orbit coupling", "program": "dft", "known_error": "We have no test on magnets, and in our tests on 54 other crystals with direct gaps over 1.2 eV, it missed the refractive index measured below the gap by 3% on average."}, "notes": ["Spin–orbit coupling, which is left out, splits a partly filled f shell, and may change the gap and this spectrum markedly.", "The onsets share the error of HSE06's gap. We have no test on such magnets, and in our tests on four magnetic dioxides of actinides HSE06 missed the measured gap by 0.3 eV on average.", "Coordinates of k are in the reciprocal axes of the conventional cell.", "The remaining notes are on the crystal's structure and ground state.", "A partly filled 5f shell has several states in r²SCAN, and a calculation can end in one that is up to 0.1 eV per atom above the lowest, with another gap and another ranking of the magnetic orders.", "r²SCAN puts the filled 5f levels of plutonium too high and the empty ones too low, so the real gap may be much wider than r²SCAN's, as it was by 1.5 to 2 eV in our tests of three dioxides.", "With spin–orbit coupling a gap in r²SCAN+rVV10 is usually too narrow, so it needn't be nearer the real one than the gap without.", "r²SCAN+rVV10 can choose the wrong magnetic order, or give one to a crystal that really has none."], "caution": "Some of these results are doubtful; see the notes after them.", "structure": {"cell": {"a": 7.587, "b": 8.286, "c": 12.854, "beta": 122.91}, "sites": [["Rb", "2a", 0, 0, 0], ["Rb", "4e", 0.2101, 0.0802, 0.7429], ["Pu", "2d", 0.5, 0, 0.5], ["Cl", "4e", 0.1568, 0.1713, 0.4487], ["Cl", "4e", 0.2608, 0.7236, 0.4231], ["Cl", "4e", 0.405, 0.0623, 0.2683]], "relaxed_in": "r²SCAN+rVV10", "starting_structure": "a calculated one from the Alexandria database"}, "values": {"refractive_index_at_long_wavelengths": 1.57, "electronic_permittivity": 2.46, "refractive_index_at_589_nm": 1.58, "birefringence_at_long_wavelengths": 0.004, "birefringence_at_589_nm": 0.004, "abbe_number": 58, "onset_of_direct_absorption_at_1_per_μm_eV": 6.13, "onset_above_band_gap_eV": 2.34, "onset_of_direct_absorption_at_10_per_μm_eV": 6.38, "direct_absorption_at_589_nm_per_μm": 0, "efficiency_of_an_ideal_solar_cell_0.5_μm_thick_by_direct_absorption_percent": 0.0}, "ground_state": {"method": "r²SCAN+rVV10", "program": "dft", "energy_above_hull_meV_per_atom": 35, "magnetic_order": "ferromagnetic", "kind_of_order_is_decided_in_this_method": false}, "notes_on_the_results": {"notes": ["Every transition is moved up by 2.61 eV, which makes the least direct gap 3.78 eV, as in HSE06. That is also its band gap.", "The transition across r²SCAN+rVV10's least direct gap, at the zone-boundary point k = (0.5, 0, 0), is forbidden or nearly so: its Kane energy 2|p|²/m is under 0.01 eV. No transition at that point up to 3.0 eV higher has a mean Kane energy of 1 eV.", "Direct absorption that is under 1 per μm, but can still matter in a thick piece, begins at the least direct gap of 3.78 eV.", "The polarisations' onsets lie close together: their spread, from where one reaches 1 per μm to where all do, is 0.06 eV.", "Up to 11 eV, the mean ε₂, smoothed by 0.1 eV, has 5 peaks, of which the lowest in energy and the most prominent are 1.1 at 6.5 eV, 0.95 at 8.3 eV, 2.7 at 9.4 eV and 2.8 at 10.2 eV.", "The shift exceeds the gap that it corrects, so the strength of the absorption near the edge is uncertain. Where that absorption is strong, the index is uncertain too, even at long wavelengths. In a magnet one shift for all transitions is crude, and those within an ion's own shell, which colour many such crystals, are missing. With Pu, spin–orbit coupling could lower the edge by anything from almost nothing to about 1.2 eV, and no value from this spectrum is corrected for that. If p, d or f levels of Pu form a band edge, spin–orbit coupling mixes them, which can brighten a weak or forbidden transition, though not one that parity forbids. r²SCAN+rVV10 misplaces the f levels of Pu, so the transitions from or to them are unreliable.", "The remaining notes are on the crystal's structure and ground state.", "The ground state's moments on plutonium are the spins alone, without the orbital moments that spin–orbit coupling brings. The real moments on plutonium, and their order, may be quite different, or they may vanish.", "The magnetic order is undecided, since the lowest states are too close to rank with confidence."]}, "run_times": {"this_property": ["HSE06 single point with band energies, 2 runs (20 atoms, 12 k-points, bands at 7 k-points, spin-polarised): 15 to 16 min each on 32 vCPUs (Intel Xeon).", "PBEsol+U single point, 2 runs (20 atoms, 4 k-points, spin-polarised): 24 to 88 s each on 4 vCPUs (Intel Xeon).", "PBEsol+U search for the lowest filling of the orbitals (20 atoms, 4 k-points, spin-polarised, light settings): 3.9 min on 4 vCPUs (Intel Xeon).", "r²SCAN+rVV10 single point with independent-particle optics, 2 runs (20 atoms, 64 k-points, spin-polarised): 3.9 min (1 k-point for the optics, 57 empty bands) and 55 min (140 empty bands, k·p interpolation between the k-points) on 16 vCPUs (Intel Xeon).", "Together these used 33 vCPU-hours."]}}